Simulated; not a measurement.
{"series": "Ions by the loss of X from SnBr2X, in the gas", "what_changes": "the ligand X", "about": "These values are gathered from the members' own records, and the series may have further members that aren't given here. A pair of members is compared in the methods that have both. The methods disagree on it if two put it in opposite orders, each by more than any stated margin, and it's otherwise too close to tell if one is within that margin. Signs are counted likewise. A percentage is null where the mean size is within the margin. Agreement between methods doesn't show that they're right.", "quantities": [{"quantity": "the threshold at 0 K of dissociative attachment, with the electron on what is lost, in eV", "methods_and_checks": ["A threshold is the least energy that an electron has to bring for the parts at rest, with no barrier or resonance calculated, and a negative one means that the step gives out energy. Single points in PySCF, in a triple-zeta basis with diffuse functions (quadruple zeta for CCSD(T)), on ωB97X-D3(BJ) structures, with a shared spin–orbit shift and, unless the value is vertical, zero-point energy. A member may never have been made. Each ion has the lowest form that any start reached. Other isomers weren't searched for, and may lie lower. Thresholds of attachment aren't checked against measurements."], "members": [{"member": "e⁻ + SnHBr2 → SnBr2 + H⁻ (X = H)", "ωB97M-V": 0.36, "PBE0-D3(BJ)": 0.5, "r²SCAN-D4": 0.5, "B2GP-PLYP-D3(BJ)": 0.44, "CCSD(T)": 0.34}, {"member": "e⁻ + SnMeBr2 → SnBr2 + CH3⁻ (X = Me)", "ωB97M-V": 0.98, "PBE0-D3(BJ)": 1.11, "r²SCAN-D4": 1.08, "B2GP-PLYP-D3(BJ)": 0.95, "CCSD(T)": 0.92}, {"member": "e⁻ + SnFBr2 → SnBr2 + F⁻ (X = F)", "ωB97M-V": -0.34, "PBE0-D3(BJ)": -0.28, "r²SCAN-D4": -0.13, "B2GP-PLYP-D3(BJ)": -0.47, "CCSD(T)": -0.37}, {"member": "e⁻ + SnClBr2 → SnBr2 + Cl⁻ (X = Cl)", "ωB97M-V": -1.63, "PBE0-D3(BJ)": -1.51, "r²SCAN-D4": -1.46, "B2GP-PLYP-D3(BJ)": -1.67, "CCSD(T)": -1.65}, {"member": "e⁻ + SnBr3 → SnBr2 + Br⁻ (X = Br)", "ωB97M-V": -1.85, "PBE0-D3(BJ)": -1.72, "r²SCAN-D4": -1.69, "B2GP-PLYP-D3(BJ)": -1.85, "CCSD(T)": -1.9}, {"member": "e⁻ + SnBr2I → SnBr2 + I⁻ (X = I)", "ωB97M-V": -2.13, "PBE0-D3(BJ)": -1.97, "r²SCAN-D4": -1.97, "B2GP-PLYP-D3(BJ)": -2.05, "CCSD(T)": -2.16}], "agreement": {"margin": 0.05, "all methods": {"on_each_member's_sign": {"agree": 6, "disagree": 0}, "on_each_pair's_order": {"agree": 15, "disagree": 0}}, "PBE0-D3(BJ) against ωB97M-V": {"on_each_member's_sign": {"agree": 6, "disagree": 0}, "on_each_pair's_order": {"agree": 15, "disagree": 0}, "mean_difference": 0.123, "mean_absolute_difference_as_percent_of_the_mean_size": 10.2, "mean_absolute_difference_in_changes_between_members_as_percent_of_their_mean_size": 2.4}, "r²SCAN-D4 against ωB97M-V": {"on_each_member's_sign": {"agree": 6, "disagree": 0}, "on_each_pair's_order": {"agree": 15, "disagree": 0}, "mean_difference": 0.157, "mean_absolute_difference_as_percent_of_the_mean_size": 12.9, "mean_absolute_difference_in_changes_between_members_as_percent_of_their_mean_size": 2.7}, "B2GP-PLYP-D3(BJ) against ωB97M-V": {"on_each_member's_sign": {"agree": 6, "disagree": 0}, "on_each_pair's_order": {"agree": 15, "disagree": 0}, "mean_difference": -0.00667, "mean_absolute_difference_as_percent_of_the_mean_size": 4.9, "mean_absolute_difference_in_changes_between_members_as_percent_of_their_mean_size": 6.1}, "CCSD(T) against ωB97M-V": {"on_each_member's_sign": {"agree": 6, "disagree": 0}, "on_each_pair's_order": {"agree": 15, "disagree": 0}, "mean_difference": -0.035, "mean_absolute_difference_as_percent_of_the_mean_size": 2.9, "mean_absolute_difference_in_changes_between_members_as_percent_of_their_mean_size": 1.2}}}, {"quantity": "the threshold at 0 K of dissociative ionisation, in eV", "methods_and_checks": ["A threshold is the least energy that an electron has to bring for the parts at rest, with no barrier or resonance calculated, and a negative one means that the step gives out energy. Single points in PySCF, in a triple-zeta basis with diffuse functions (quadruple zeta for CCSD(T)), on ωB97X-D3(BJ) structures, with a shared spin–orbit shift and, unless the value is vertical, zero-point energy. A member may never have been made. Each ion has the lowest form that any start reached. Other isomers weren't searched for, and may lie lower. The check that follows covers only the members that are marked as within it. On 16 measured thresholds of dissociative ionisation (of halomethanes, three hydrides and three carbonyls), ωB97M-V is off by a mean of 0.25 eV (2.1%), which passes the limit of 3% that was set beforehand, as do its trends."], "members": [{"member": "e⁻ + SnHBr2 → SnBr2⁺ + H + 2 e⁻ (X = H)", "ωB97M-V": 10.6, "PBE0-D3(BJ)": 10.47, "r²SCAN-D4": 10.54, "B2GP-PLYP-D3(BJ)": 10.43, "CCSD(T)": 10.6}, {"member": "e⁻ + SnMeBr2 → SnBr2⁺ + CH3 + 2 e⁻ (X = Me)", "ωB97M-V": 10.51, "PBE0-D3(BJ)": 10.42, "r²SCAN-D4": 10.31, "B2GP-PLYP-D3(BJ)": 10.39, "CCSD(T)": 10.51}, {"member": "e⁻ + SnFBr2 → SnBr2⁺ + F + 2 e⁻ (X = F)", "ωB97M-V": 12.48, "PBE0-D3(BJ)": 12.33, "r²SCAN-D4": 12.52, "B2GP-PLYP-D3(BJ)": 12.37, "CCSD(T)": 12.51}, {"member": "e⁻ + SnClBr2 → SnBr2⁺ + Cl + 2 e⁻ (X = Cl)", "ωB97M-V": 11.44, "PBE0-D3(BJ)": 11.39, "r²SCAN-D4": 11.47, "B2GP-PLYP-D3(BJ)": 11.33, "CCSD(T)": 11.4}, {"member": "e⁻ + SnBr3 → SnBr2⁺ + Br + 2 e⁻ (X = Br)", "ωB97M-V": 10.86, "PBE0-D3(BJ)": 10.92, "r²SCAN-D4": 11.0, "B2GP-PLYP-D3(BJ)": 10.87, "CCSD(T)": 10.89}, {"member": "e⁻ + SnBr2I → SnBr2⁺ + I + 2 e⁻ (X = I)", "ωB97M-V": 10.27, "PBE0-D3(BJ)": 10.38, "r²SCAN-D4": 10.39, "B2GP-PLYP-D3(BJ)": 10.35, "CCSD(T)": 10.31}], "agreement": {"margin": 0.05, "all methods": {"on_each_member's_sign": {"agree": 6, "disagree": 0}, "on_each_pair's_order": {"agree": 13, "disagree": 1, "too_close_to_tell": 1}}, "PBE0-D3(BJ) against ωB97M-V": {"on_each_member's_sign": {"agree": 6, "disagree": 0}, "on_each_pair's_order": {"agree": 13, "disagree": 0, "too_close_to_tell": 2}, "mean_difference": -0.0417, "mean_absolute_difference_as_percent_of_the_mean_size": 0.9, "mean_absolute_difference_in_changes_between_members_as_percent_of_their_mean_size": 13.5}, "r²SCAN-D4 against ωB97M-V": {"on_each_member's_sign": {"agree": 6, "disagree": 0}, "on_each_pair's_order": {"agree": 14, "disagree": 1}, "mean_difference": 0.0117, "mean_absolute_difference_as_percent_of_the_mean_size": 0.9, "mean_absolute_difference_in_changes_between_members_as_percent_of_their_mean_size": 16.0}, "B2GP-PLYP-D3(BJ) against ωB97M-V": {"on_each_member's_sign": {"agree": 6, "disagree": 0}, "on_each_pair's_order": {"agree": 13, "disagree": 0, "too_close_to_tell": 2}, "mean_difference": -0.07, "mean_absolute_difference_as_percent_of_the_mean_size": 0.9, "mean_absolute_difference_in_changes_between_members_as_percent_of_their_mean_size": 11.6}, "CCSD(T) against ωB97M-V": {"on_each_member's_sign": {"agree": 6, "disagree": 0}, "on_each_pair's_order": {"agree": 15, "disagree": 0}, "mean_difference": 0.01, "mean_absolute_difference_as_percent_of_the_mean_size": 0.2, "mean_absolute_difference_in_changes_between_members_as_percent_of_their_mean_size": 3.7}}}, {"quantity": "the threshold at 0 K of dissociative attachment, with the electron on what remains, in eV", "methods_and_checks": ["A threshold is the least energy that an electron has to bring for the parts at rest, with no barrier or resonance calculated, and a negative one means that the step gives out energy. Single points in PySCF, in a triple-zeta basis with diffuse functions (quadruple zeta for CCSD(T)), on ωB97X-D3(BJ) structures, with a shared spin–orbit shift and, unless the value is vertical, zero-point energy. A member may never have been made. Each ion has the lowest form that any start reached. Other isomers weren't searched for, and may lie lower. Thresholds of attachment aren't checked against measurements."], "members": [{"member": "e⁻ + SnHBr2 → SnBr2⁻ + H (X = H)", "ωB97M-V": -0.62, "PBE0-D3(BJ)": -0.65, "r²SCAN-D4": -0.59, "B2GP-PLYP-D3(BJ)": -0.73, "CCSD(T)": -0.66}, {"member": "e⁻ + SnMeBr2 → SnBr2⁻ + CH3 (X = Me)", "ωB97M-V": -0.7, "PBE0-D3(BJ)": -0.7, "r²SCAN-D4": -0.82, "B2GP-PLYP-D3(BJ)": -0.77, "CCSD(T)": -0.75}, {"member": "e⁻ + SnFBr2 → SnBr2⁻ + F (X = F)", "ωB97M-V": 1.27, "PBE0-D3(BJ)": 1.21, "r²SCAN-D4": 1.39, "B2GP-PLYP-D3(BJ)": 1.2, "CCSD(T)": 1.25}, {"member": "e⁻ + SnClBr2 → SnBr2⁻ + Cl (X = Cl)", "ωB97M-V": 0.22, "PBE0-D3(BJ)": 0.28, "r²SCAN-D4": 0.34, "B2GP-PLYP-D3(BJ)": 0.16, "CCSD(T)": 0.15}, {"member": "e⁻ + SnBr3 → SnBr2⁻ + Br (X = Br)", "ωB97M-V": -0.36, "PBE0-D3(BJ)": -0.19, "r²SCAN-D4": -0.13, "B2GP-PLYP-D3(BJ)": -0.29, "CCSD(T)": -0.36}, {"member": "e⁻ + SnBr2I → SnBr2⁻ + I (X = I)", "ωB97M-V": -0.94, "PBE0-D3(BJ)": -0.73, "r²SCAN-D4": -0.74, "B2GP-PLYP-D3(BJ)": -0.81, "CCSD(T)": -0.95}], "agreement": {"margin": 0.05, "all methods": {"on_each_member's_sign": {"agree": 6, "disagree": 0}, "on_each_pair's_order": {"agree": 13, "disagree": 1, "too_close_to_tell": 1}}, "PBE0-D3(BJ) against ωB97M-V": {"on_each_member's_sign": {"agree": 6, "disagree": 0}, "on_each_pair's_order": {"agree": 13, "disagree": 0, "too_close_to_tell": 2}, "mean_difference": 0.0583, "mean_absolute_difference_as_percent_of_the_mean_size": 12.9, "mean_absolute_difference_in_changes_between_members_as_percent_of_their_mean_size": 14.3}, "r²SCAN-D4 against ωB97M-V": {"on_each_member's_sign": {"agree": 6, "disagree": 0}, "on_each_pair's_order": {"agree": 14, "disagree": 1}, "mean_difference": 0.0967, "mean_absolute_difference_as_percent_of_the_mean_size": 20.0, "mean_absolute_difference_in_changes_between_members_as_percent_of_their_mean_size": 16.1}, "B2GP-PLYP-D3(BJ) against ωB97M-V": {"on_each_member's_sign": {"agree": 6, "disagree": 0}, "on_each_pair's_order": {"agree": 13, "disagree": 0, "too_close_to_tell": 2}, "mean_difference": -0.0183, "mean_absolute_difference_as_percent_of_the_mean_size": 12.4, "mean_absolute_difference_in_changes_between_members_as_percent_of_their_mean_size": 11.6}, "CCSD(T) against ωB97M-V": {"on_each_member's_sign": {"agree": 6, "disagree": 0}, "on_each_pair's_order": {"agree": 15, "disagree": 0}, "mean_difference": -0.0317, "mean_absolute_difference_as_percent_of_the_mean_size": 4.6, "mean_absolute_difference_in_changes_between_members_as_percent_of_their_mean_size": 3.5}}}]}